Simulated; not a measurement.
{"material": "amorphous B₀.₇Dy₀.₃O₁.₅ on 4H-SiC", "family": "amorphous insulators on GaN and silicon carbide", "design": {"channel": "4H-SiC", "host": "B", "guest": "Dy", "share": 0.3, "nitrogen": 0}, "what": "one cell of amorphous B₀.₇Dy₀.₃O₁.₅", "formula": "Dy15B35O75", "method": "Quenched from the melt with the learned potential PET-MAD, which also gave the vibrations, and relaxed with its cell in r²SCAN (our DFT code). The gap with vibrations is from one snapshot, so its difference from the gap at rest is noisy. A gap is at Γ. It passes over one filled level for every 20 anions, and up to as many empty ones that are spread over fewer than ten atoms. The optical permittivity is from r²SCAN in VASP.", "check_against_measurements": {"summary": "Barriers for holes were compared with 18 photoemission values from three groups, mostly of simple oxides on GaN. A change of insulator within one group's values was 0.63 eV off, against 1.03 eV for predicting no change, but among the metal oxides alone it was hardly better than predicting no change. Barriers for electrons failed the same check (1.6 eV off, no better than no change), and oxynitrides, the interface's own dipole and the other properties are unchecked.", "properties": {"barrier for holes": {"bar": "missed, with an error in a change of 0.63 eV, where 0.5 was allowed and predicting no change gives 1.03", "least_change_taken_as_resolved": "0.65 eV"}}, "failed": {"barrier for electrons": "an error in a change of 1.63 eV, against a bar of 0.50 and 1.60 for predicting no change"}}, "known_limit": "Against 12 measured cases on GaN and SiC, ten of this method's conduction edges were within about 0.8 eV, as often high as low. MgO's was about 3 eV too low, and that of an oxide of Al and Ti 1.5 eV too high. So a change in the barrier for electrons between insulators was no better than predicting none. Where our DFT code holds a lanthanide's 4f shell in the core, it uses pslibrary's PAW files with an added f projector. That projector was set by agreement with VASP, so a repeat in VASP isn't wholly independent.", "caveats": ["The learned potential treated Dy as Y. DFT has Dy with its 4f shell in the core, so the edges leave out any 4f levels.", "By our own rule, a cell is partly crystallised if its cations' strongest Bragg peak is over half a perfect crystal's. Glassy ones have 0.15 to 0.4 of it, and some lie between.", "The hybrid's gaps of these glasses can miss those of real films by about 2 eV either way. Silica's is 9.9 eV against a measured 8.9 (Afanas'ev and Stesmans, 2000), and MgO's barriers on GaN are 2.3 eV for holes and 0.1 for electrons, against a measured 1.2 and 2.8 (Supardan and colleagues, 2019)."], "quench_ps": 13.8, "partly_crystallised": false, "density_g_cm3": 4.189, "optical_permittivity_zz": 2.64, "gap_ev": {"r2scan": 5.176, "hse06": 6.334, "dielectric_dependent_pbe0": 8.38, "dielectric_dependent_pbe0_with_vibrations": 8.094}, "cations": {"B": {"anions_around": 3.057, "median_bond_angstrom": 1.38}, "Dy": {"anions_around": 7.267, "median_bond_angstrom": 2.327}}, "largest_force_left_ev_angstrom": 0.056, "structure_from_learned_potential": {"lattice_angstrom": [[11.839, 0.0, 0.0], [0.0, 11.839, 0.0], [0.0, 0.0, 11.839]], "sites_fractional": [["O", 0.1768, 0.6578, 0.5425], ["O", 0.1368, 0.7626, 0.7232], ["O", 0.5362, 0.5011, 0.2372], ["O", 0.3148, 0.6703, 0.1779], ["B", 0.8812, 0.4758, 0.8947], ["O", 0.1266, 0.1492, 0.4421], ["B", 0.2872, 0.3006, 0.5873], ["O", 0.356, 0.225, 0.9477], ["B", 0.5056, 0.5042, 0.9286], ["O", 0.914, 0.6642, 0.1391], ["O", 0.8341, 0.5177, 0.7961], ["O", 0.5605, 0.9015, 0.3914], ["B", 0.9591, 0.996, 0.5704], ["O", 0.0368, 0.3008, 0.5398], ["B", 0.5087, 0.8126, 0.4131], ["O", 0.6235, 0.8145, 0.0498], ["B", 0.556, 0.2336, 0.121], ["B", 0.0064, 0.8087, 0.3286], ["B", 0.2119, 0.4504, 0.729], ["B", 0.6941, 0.0814, 0.234], ["Dy", 0.6286, 0.9985, 0.0196], ["Dy", 0.1208, 0.6334, 0.1685], ["Dy", 0.2996, 0.1206, 0.1095], ["B", 0.8968, 0.5612, 0.1874], ["O", 0.4372, 0.982, 0.0428], ["B", 0.7676, 0.6144, 0.7925], ["Dy", 0.6184, 0.6278, 0.5379], ["O", 0.7318, 0.1194, 0.3345], ["B", 0.1584, 0.7061, 0.6364], ["O", 0.7478, 0.6573, 0.6815], ["O", 0.2827, 0.1258, 0.3126], ["B", 0.9278, 0.3196, 0.5151], ["O", 0.674, 0.4263, 0.5335], ["O", 0.951, 0.7152, 0.8958], ["Dy", 0.2661, 0.706, 0.8683], ["O", 0.0818, 0.3163, 0.3415], ["B", 0.9724, 0.3062, 0.3149], ["B", 0.1374, 0.6702, 0.428], ["O", 0.1907, 0.4684, 0.118], ["O", 0.6792, 0.3165, 0.6984], ["O", 0.4014, 0.7238, 0.7398], ["O", 0.428, 0.9947, 0.7027], ["B", 0.1502, 0.9263, 0.2347], ["B", 0.3967, 0.7313, 0.1327], ["O", 0.9039, 0.8514, 0.3296], ["O", 0.1234, 0.8823, 0.9154], ["O", 0.318, 0.3986, 0.2596], ["O", 0.662, 0.165, 0.1532], ["O", 0.2111, 0.0685, 0.9232], ["O", 0.9239, 0.2822, 0.2133], ["O", 0.7545, 0.1181, 0.926], ["B", 0.385, 0.8944, 0.9943], ["Dy", 0.6971, 0.2925, 0.8856], ["O", 0.6058, 0.3513, 0.1257], ["O", 0.9882, 0.4951, 0.1978], ["O", 0.123, 0.6528, 0.9823], ["O", 0.7212, 0.6581, 0.8845], ["O", 0.196, 0.6159, 0.3506], ["O", 0.8209, 0.9323, 0.9537], ["Dy", 0.8032, 0.7523, 0.0141], ["O", 0.0099, 0.225, 0.9487], ["Dy", 0.7575, 0.9307, 0.3982], ["B", 0.5827, 0.4008, 0.4554], ["Dy", 0.3874, 0.5671, 0.3215], ["O", 0.8352, 0.839, 0.7029], ["Dy", 0.0348, 0.3554, 0.0709], ["O", 0.3004, 0.4059, 0.6619], ["O", 0.4928, 0.471, 0.4668], ["B", 0.9996, 0.1651, 0.8564], ["O", 0.12, 0.3781, 0.7484], ["O", 0.4915, 0.2202, 0.8056], ["O", 0.8899, 0.3205, 0.403], ["O", 0.0386, 0.9636, 0.6332], ["O", 0.9358, 0.0617, 0.8541], ["O", 0.5581, 0.4215, 0.8713], ["O", 0.3188, 0.9044, 0.8968], ["Dy", 0.3208, 0.1256, 0.7828], ["O", 0.7913, 0.5225, 0.2304], ["B", 0.4643, 0.2248, 0.9189], ["B", 0.5058, 0.9618, 0.768], ["B", 0.7677, 0.7733, 0.6446], ["B", 0.2072, 0.9548, 0.9186], ["O", 0.3993, 0.2576, 0.5707], ["O", 0.218, 0.5526, 0.7729], ["O", 0.8377, 0.3888, 0.9531], ["B", 0.7375, 0.3563, 0.61], ["B", 0.5463, 0.4549, 0.136], ["O", 0.1367, 0.9866, 0.3337], ["B", 0.8366, 0.0396, 0.9144], ["O", 0.7121, 0.7963, 0.5453], ["O", 0.2331, 0.3199, 0.4796], ["B", 0.4567, 0.6288, 0.7604], ["O", 0.8493, 0.3371, 0.5981], ["O", 0.4975, 0.7389, 0.1917], ["O", 0.6914, 0.686, 0.1766], ["B", 0.601, 0.7504, 0.1397], ["Dy", 0.9846, 0.8776, 0.7956], ["O", 0.6958, 0.9727, 0.202], ["B", 0.1179, 0.2682, 0.7123], ["O", 0.216, 0.2228, 0.6614], ["O", 0.5191, 0.5657, 0.6864], ["Dy", 0.4926, 0.3789, 0.687], ["O", 0.4643, 0.718, 0.4405], ["O", 0.4411, 0.5856, 0.8737], ["Dy", 0.3921, 0.2632, 0.3666], ["O", 0.4605, 0.2084, 0.1825], ["B", 0.2401, 0.3806, 0.1736], ["O", 0.382, 0.7816, 0.028], ["O", 0.553, 0.2065, 0.9949], ["O", 0.0861, 0.8231, 0.2382], ["B", 0.1222, 0.2713, 0.4503], ["O", 0.9825, 0.5191, 0.9381], ["O", 0.045, 0.1883, 0.7521], ["B", 0.0203, 0.6332, 0.9351], ["B", 0.1839, 0.0902, 0.3627], ["O", 0.8743, 0.0238, 0.5124], ["O", 0.5045, 0.5126, 0.0439], ["O", 0.2124, 0.9572, 0.1472], ["Dy", 0.7408, 0.3047, 0.2703], ["O", 0.202, 0.2761, 0.1371], ["O", 0.5808, 0.9414, 0.84], ["O", 0.043, 0.7351, 0.4148], ["O", 0.5891, 0.3108, 0.3877], ["O", 0.6857, 0.6238, 0.3703], ["B", 0.7144, 0.6091, 0.2646]]}, "structure_after_r2scan": {"lattice_angstrom": [[11.598, -0.124, 0.022], [-0.124, 11.897, 0.206], [0.022, 0.206, 11.541]], "sites_fractional": [["O", 0.1257, 0.631, 0.5556], ["O", 0.1424, 0.7529, 0.7199], ["O", 0.5664, 0.5119, 0.2295], ["O", 0.3028, 0.6763, 0.1705], ["B", 0.8771, 0.465, 0.9037], ["O", 0.1325, 0.1428, 0.4584], ["B", 0.2806, 0.3055, 0.5909], ["O", 0.3421, 0.1838, 0.9389], ["B", 0.4896, 0.4982, 0.9285], ["O", 0.9089, 0.658, 0.148], ["O", 0.8173, 0.5051, 0.8079], ["O", 0.5559, 0.9151, 0.4015], ["B", 0.9686, 0.004, 0.5517], ["O", 0.0391, 0.2956, 0.5467], ["B", 0.5012, 0.8256, 0.422], ["O", 0.623, 0.8212, 0.0467], ["B", 0.5589, 0.2315, 0.1219], ["B", 0.9996, 0.7915, 0.3328], ["B", 0.1966, 0.4581, 0.7022], ["B", 0.6972, 0.0868, 0.2383], ["Dy", 0.6411, 0.0035, 0.0226], ["Dy", 0.1115, 0.6278, 0.1863], ["Dy", 0.3109, 0.1187, 0.1289], ["B", 0.885, 0.5524, 0.1949], ["O", 0.4488, 0.9862, 0.0689], ["B", 0.7653, 0.6109, 0.8019], ["Dy", 0.6246, 0.6434, 0.5397], ["O", 0.7246, 0.1276, 0.3412], ["B", 0.1524, 0.6564, 0.6656], ["O", 0.7588, 0.6613, 0.6892], ["O", 0.292, 0.1228, 0.3298], ["B", 0.9279, 0.3211, 0.5178], ["O", 0.6713, 0.4438, 0.5426], ["O", 0.955, 0.7141, 0.8973], ["Dy", 0.2613, 0.7117, 0.8742], ["O", 0.0863, 0.3006, 0.3395], ["B", 0.9743, 0.291, 0.3144], ["B", 0.1241, 0.6427, 0.4376], ["O", 0.1888, 0.4693, 0.1327], ["O", 0.6788, 0.3166, 0.6986], ["O", 0.4083, 0.7357, 0.75], ["O", 0.4565, 0.0015, 0.6727], ["B", 0.1462, 0.9281, 0.2462], ["B", 0.3865, 0.7416, 0.1267], ["O", 0.9047, 0.8463, 0.3511], ["O", 0.1597, 0.8601, 0.9205], ["O", 0.3417, 0.4087, 0.2575], ["O", 0.6685, 0.1679, 0.148], ["O", 0.1786, 0.0204, 0.7966], ["O", 0.927, 0.2646, 0.2119], ["O", 0.7682, 0.1242, 0.9202], ["B", 0.3919, 0.9167, 0.0006], ["Dy", 0.6935, 0.2905, 0.8877], ["O", 0.6076, 0.3524, 0.1207], ["O", 0.9759, 0.4831, 0.2035], ["O", 0.1234, 0.6405, 0.9903], ["O", 0.7174, 0.6527, 0.8945], ["O", 0.2093, 0.6067, 0.3693], ["O", 0.8234, 0.9389, 0.9691], ["Dy", 0.8059, 0.7548, 0.0154], ["O", 0.0491, 0.223, 0.9438], ["Dy", 0.76, 0.9386, 0.4058], ["B", 0.5861, 0.4141, 0.4576], ["Dy", 0.395, 0.5814, 0.3201], ["O", 0.8447, 0.846, 0.7187], ["Dy", 0.043, 0.3507, 0.0723], ["O", 0.2959, 0.4162, 0.6549], ["O", 0.4848, 0.4683, 0.4673], ["B", 0.0105, 0.1696, 0.8523], ["O", 0.0986, 0.3971, 0.7173], ["O", 0.4887, 0.2261, 0.8042], ["O", 0.8928, 0.3125, 0.4041], ["O", 0.0467, 0.9546, 0.6065], ["O", 0.9556, 0.0592, 0.8658], ["O", 0.5535, 0.4253, 0.8718], ["O", 0.3406, 0.958, 0.8991], ["Dy", 0.3301, 0.1219, 0.7425], ["O", 0.776, 0.5103, 0.2326], ["B", 0.4525, 0.2087, 0.9164], ["B", 0.5251, 0.9734, 0.7529], ["B", 0.7782, 0.7806, 0.6577], ["B", 0.221, 0.9478, 0.8761], ["O", 0.3928, 0.2548, 0.5858], ["O", 0.1991, 0.5693, 0.7372], ["O", 0.8441, 0.3712, 0.9653], ["B", 0.7387, 0.3686, 0.6132], ["B", 0.5509, 0.4533, 0.1311], ["O", 0.1398, 0.9818, 0.3505], ["B", 0.8494, 0.0418, 0.9187], ["O", 0.7191, 0.8076, 0.5564], ["O", 0.2358, 0.3224, 0.4753], ["B", 0.4523, 0.6349, 0.7625], ["O", 0.8532, 0.356, 0.5978], ["O", 0.4894, 0.7379, 0.1881], ["O", 0.6813, 0.6754, 0.1646], ["B", 0.5969, 0.7481, 0.133], ["Dy", 0.0164, 0.8825, 0.7841], ["O", 0.7053, 0.9787, 0.2103], ["B", 0.088, 0.2825, 0.6808], ["O", 0.2016, 0.2363, 0.664], ["O", 0.5137, 0.5754, 0.6855], ["Dy", 0.494, 0.3884, 0.6865], ["O", 0.4587, 0.7277, 0.4472], ["O", 0.42, 0.5758, 0.8718], ["Dy", 0.4015, 0.2703, 0.3739], ["O", 0.4693, 0.209, 0.1978], ["B", 0.2539, 0.3857, 0.1781], ["O", 0.3749, 0.8011, 0.0215], ["O", 0.5436, 0.2042, 0.9972], ["O", 0.0853, 0.8235, 0.2483], ["B", 0.1289, 0.263, 0.4506], ["O", 0.9788, 0.5146, 0.9415], ["O", 0.0108, 0.2096, 0.7397], ["B", 0.0186, 0.6288, 0.94], ["B", 0.1905, 0.0832, 0.3789], ["O", 0.8803, 0.0449, 0.5035], ["O", 0.4831, 0.5007, 0.0478], ["O", 0.2044, 0.9684, 0.1541], ["Dy", 0.745, 0.309, 0.2657], ["O", 0.2243, 0.2806, 0.1404], ["O", 0.5887, 0.9593, 0.8394], ["O", 0.0244, 0.6855, 0.3849], ["O", 0.6008, 0.3243, 0.3931], ["O", 0.6649, 0.6206, 0.3664], ["B", 0.6758, 0.5846, 0.2547]]}, "run_times": ["r²SCAN and HSE06 on the channel's crystal in our DFT code (8 atoms): 8 s on 16 vCPUs (Intel Xeon).", "melt, quench and vibrations of the glass with PET-MAD, 6 runs (125 atoms): 1,876 to 4,051 s each on 4 vCPUs (AMD EPYC, Intel Xeon).", "r²SCAN relaxation of the glass in our DFT code, 6 runs (125 atoms): 214 to 1,326 s each on 16 vCPUs (AMD EPYC, Intel Xeon).", "levels of the glass in our DFT code, once with HSE06 and twice with dielectric-dependent PBE0, 6 runs (125 atoms): 291 to 507 s each on 16 vCPUs (AMD EPYC, Intel Xeon).", "melt and quench of the insulator on the channel with PET-MAD, 10 runs (290 atoms): 1,054 to 2,074 s each on 16 vCPUs (AMD EPYC, Intel Xeon).", "r²SCAN relaxation of the stack in our DFT code, 10 runs (386 atoms): 244 to 635 s each on 16 vCPUs (AMD EPYC, Intel Xeon)."]}